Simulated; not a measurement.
{"formula": "K3At2Cl", "space_group": "P-3m1", "property": "spin–orbit splittings at the band edges", "method": {"name": "r²SCAN with spin–orbit coupling", "program": "dft", "known_error": "In our tests on 11 semiconductors with no atom heavier than tellurium, r²SCAN's split-off energies were typically 5% under the measured ones (in Carrier and Wei, arXiv:cond-mat/0403409), while its gaps are usually too narrow, and its spin splittings have had only one test against measurement (Sakano et al., arXiv:1205.3005)."}, "notes": ["The bands, and so the gap, were made self-consistent with spin–orbit coupling, with no atom moved.", "The crystal has an inversion, which with time reversal keeps every level twofold, so no band's spins are split.", "The remaining notes are on the crystal's structure and ground state.", "Nearly all the compounds of At from which the hull is built are copies of like elements' compounds, so a missing competing phase is likelier than usual.", "Spin–orbit coupling, left out unless a result names it, is strong in At. In our r²SCAN tests it raised four astatides' formation energies by 0.2 eV per At atom, lowered KAtF₄'s by as much, and narrowed the astatides' gaps by up to 0.9 eV.", "The gap in r²SCAN+rVV10 is typically 20 to 30% too narrow, by our tests.", "With spin–orbit coupling a gap in r²SCAN+rVV10 is usually too narrow, so it needn't be nearer the real one than the gap without."], "values": {"r²SCAN_gap_without_the_coupling_eV": 3.66, "r²SCAN_gap_with_the_coupling_eV": 2.8, "valence_top_at": "Γ", "conduction_bottom_at": "Γ", "valence_spin_splitting_meV": 0, "valence_spin_splitting_coefficient_α_eV_Å": 0, "conduction_spin_splitting_meV": 0, "conduction_spin_splitting_coefficient_α_eV_Å": 0}, "structure": {"cell": {"a": 4.838, "c": 11.938}, "sites": [["K", "1a", 0, 0, 0], ["K", "2d", "1/3", "2/3", 0.3661], ["At", "2d", "1/3", "2/3", 0.8168], ["Cl", "1b", 0, 0, 0.5]], "relaxed_in": "r²SCAN+rVV10", "starting_structure": "a guess, made by putting other elements into another crystal's structure, with its cell estimated from like compounds, by learned potentials and a fit to DFT's volumes"}, "ground_state": {"method": "r²SCAN+rVV10", "program": "dft", "energy_above_hull_meV_per_atom": 22, "magnetic_order": "none"}, "notes_on_the_results": {"notes": ["Without the coupling, neither edge is a threefold level that lies clear of the other bands, so no split-off energy is given."]}, "run_times": {"this_property": ["r²SCAN single point, 2 runs (6 atoms): 5 s (50 k-points) and 20 s (243 k-points) on 4 vCPUs (Intel Xeon).", "r²SCAN single point with band energies, 2 runs (6 atoms, 50 k-points): 9 s (bands at 3 k-points) and 20 s (bands at 51 k-points) on 4 vCPUs (Intel Xeon).", "r²SCAN+SOC single point with band energies (6 atoms, 50 k-points, with a search for the band edges over many further k-points): 53 s on 16 vCPUs (Intel Xeon).", "Together these used 18 vCPU-minutes."]}}